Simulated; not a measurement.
{"formula": "C4H14N2O16Se6Zn2", "space_group": "P-1", "property": "relaxed structure and formation energy", "method": {"name": "r²SCAN+rVV10", "program": "dft", "known_error": "On molecular and organic crystals with hydrogen in our tests, none with a Hubbard U, it put 14 formation energies 0.1 eV per atom below their measured enthalpies, and made volumes 5% too small, on average. Its competing phases and elements may have used any of our builds. Put on one zero, their energies agreed within 0.13 meV per atom in nine of ten, but about one magnetic run in fifty ended in another state."}, "notes": ["DFT took every step of the relaxation. No distortion of lower symmetry was looked for, except any that an order of spins or orbitals brings, so the crystal may be unstable against one.", "The hull is built from a list of measured and predicted phases of these elements, in the same method. Most of those were relaxed by a learned potential and then loosely by DFT, which in a few left the potential's cell as it was.", "The formation energy leaves out zero-point energy, which matters with so much hydrogen, and in our tests those of compounds rich in N–H bonds lay 0.06 to 0.19 eV per atom below their measured enthalpies.", "An organic compound can lie far above the hull and still keep, since its bonds change only over high barriers.", "The groups are judged by their atoms' distances, and leave out bonds to metals.", "A label such as H1 counts that element's sites, in the structure's order.", "Another structure of this formula may hold other molecules, as an isomer does, and then isn't a form of the same compound.", "The gap in r²SCAN+rVV10 is typically 20 to 30% too narrow, by our tests."], "structure": {"cell": {"a": 7.435, "b": 8.508, "c": 9.296, "alpha": 115.55, "beta": 93.74, "gamma": 114.66}, "sites": [["N", "2i", 0.1323, 0.1492, 0.1677], ["H", "2i", 0.0341, 0.8533, 0.1064], ["H", "2i", 0.0754, 0.739, 0.8191], ["H", "2i", 0.1751, 0.1972, 0.2938], ["H", "2i", 0.1841, 0.9871, 0.8557], ["H", "2i", 0.2428, 0.262, 0.1521], ["H", "2i", 0.0488, 0.5828, 0.1563], ["H", "2i", 0.2983, 0.994, 0.1177], ["Zn", "2i", 0.2907, 0.3889, 0.6927], ["C", "2i", 0.0785, 0.8817, 0.8884], ["C", "2i", 0.1396, 0.9595, 0.0741], ["Se", "2i", 0.1853, 0.921, 0.5041], ["Se", "2i", 0.3535, 0.6103, 0.0859], ["Se", "2i", 0.3632, 0.6564, 0.5373], ["O", "2i", 0.0209, 0.2797, 0.5153], ["O", "2i", 0.1702, 0.4484, 0.898], ["O", "2i", 0.1888, 0.6147, 0.2154], ["O", "2i", 0.1957, 0.1114, 0.6752], ["O", "2i", 0.3877, 0.6695, 0.7226], ["O", "2i", 0.3902, 0.9043, 0.6092], ["O", "2i", 0.3975, 0.2873, 0.4824], ["O", "2i", 0.4218, 0.4642, 0.1271]], "relaxed_in": "r²SCAN+rVV10", "before_relaxation": {"source": "a measured one from the Crystallography Open Database", "space_group": "P-1", "cell": {"a": 7.47, "b": 8.593, "c": 9.3, "alpha": 114.8, "beta": 93.82, "gamma": 114.39}, "sites": [["N", "2i", 0.1176, 0.1493, 0.1667], ["H", "2i", 0.039, 0.8708, 0.1108], ["H", "2i", 0.0953, 0.7697, 0.8492], ["H", "2i", 0.1431, 0.1947, 0.2765], ["H", "2i", 0.1878, 0.9848, 0.8785], ["H", "2i", 0.2117, 0.2422, 0.1501], ["H", "2i", 0.2544, 0.6833, 0.3041], ["H", "2i", 0.2724, 0.9971, 0.1319], ["Zn", "2i", 0.2926, 0.3845, 0.6908], ["C", "2i", 0.0869, 0.8898, 0.9016], ["C", "2i", 0.1346, 0.9686, 0.0875], ["Se", "2i", 0.1866, 0.9223, 0.5089], ["Se", "2i", 0.3531, 0.612, 0.0827], ["Se", "2i", 0.3614, 0.656, 0.5356], ["O", "2i", 0.0219, 0.2716, 0.5101], ["O", "2i", 0.174, 0.4493, 0.8978], ["O", "2i", 0.1897, 0.631, 0.2071], ["O", "2i", 0.201, 0.1087, 0.676], ["O", "2i", 0.381, 0.6594, 0.7147], ["O", "2i", 0.3849, 0.8983, 0.6109], ["O", "2i", 0.4011, 0.285, 0.4813], ["O", "2i", 0.4184, 0.4727, 0.1336]]}}, "values": {"formation_energy_eV_per_atom": -0.719, "energy_above_hull_meV_per_atom": 312, "cohesive_energy_eV_per_atom": 3.86, "band_gap_eV": 4.11, "gap_is_direct": true, "least_direct_gap_eV": 4.11, "density_g_per_cm3": 3.43, "volume_Å3_per_atom": 10.46, "magnetic_order": "none", "covalent_groups_of_non_metals_per_formula_unit": {"C4H12N2": 1, "HSeO3": 2, "Se2O5": 2}, "dimensions_of_bonding": 3, "is_polar": false, "nearest_neighbours_Å": {"H–O": 1.01, "N–H": 1.04, "H–C": 1.09, "Se–O": 1.67, "Zn–O": 2.06}, "neighbours": {"N": "2 H at 1.04 and 1.05 Å (106° apart) and 2 C at 1.49 Å (C–N–C 111°)", "H1, H2, H4 and H7": "1 C at 1.09 Å", "H3 and H5": "1 N at 1.04 to 1.05 Å, facing 1 O at 1.81 to 1.95 Å (N–H···O 145 to 176°)", "H6": "1 O at 1.01 Å, facing 1 O at 1.55 Å (O–H···O 168°)", "Zn": "6 O at 2.06 to 2.13 Å [ZnO₆ octahedron, angles 83 to 96°]", "C1 and C2": "2 H at 1.09 Å (109 to 110° apart), 1 N at 1.49 Å and 1 C at 1.51 Å (N–C–C 110°)", "Se1, Se2 and Se3": "3 O at 1.67 to 1.84 Å [SeO₃ trigonal pyramid]", "O1, O4, O5, O7 and O8": "1 Se at 1.67 to 1.69 Å and 1 Zn at 2.06 to 2.13 Å (Se–O–Zn 111 to 132°)", "O2": "1 H at 1.55 Å (bonded to another atom), 1 Se at 1.69 Å and 1 Zn at 2.11 Å (Se–O–Zn 114°)", "O3": "1 H at 1.01 Å and 1 Se at 1.77 Å", "O6": "2 Se at 1.83 and 1.84 Å (118° apart)"}, "lowest_mixture_of_other_formulas": [{"formula": "H2O", "space_group": "R-3", "share_of_atoms": 0.364, "formation_energy_eV_per_atom": -1.067, "structure_is_from": "the Materials Project"}, {"formula": "ZnCO3", "space_group": "R-3c", "share_of_atoms": 0.227, "formation_energy_eV_per_atom": -1.623, "structure_is_from": "the Materials Project"}, {"formula": "NH4HCO3", "space_group": "Pccn", "share_of_atoms": 0.151, "formation_energy_eV_per_atom": -0.965, "structure_is_from": "the Materials Project"}, {"formula": "Se", "share_of_atoms": 0.136}, {"formula": "CO2", "space_group": "Pa-3", "share_of_atoms": 0.091, "formation_energy_eV_per_atom": -1.384, "structure_is_from": "the Materials Project"}, {"formula": "N2", "space_group": "P4_2/mnm", "share_of_atoms": 0.03, "formation_energy_eV_per_atom": -0.047, "structure_is_from": "the Materials Project"}], "energy_above_that_mixture_meV_per_atom": 312}, "measured": ["The calculation began from the structure of COD 7204641 (doi:10.1039/b303323f).", "Measured: volume 10.74 Å³/atom (293 K, diffraction)."], "notes_on_the_results": {"notes": ["Through its 6 O, Zn shares corners with 6 Se. Through their 3 O, Se1 and Se3 each share corners with 2 Zn and 1 Se (Se–O–Se 118°). Through its 3 O, Se2 shares corners with 2 Zn. That count leaves out N and C.", "Started from a learned potential's guess instead, DFT ends with 16 of the 44 atoms over 0.15 Å from the places that are given, by up to 2.38 Å for H, in a cell that is strained by up to 4%. That is 704 meV higher for all 44 atoms together, or 16 meV per atom.", "The formation energy is relative to N₂ molecules, H₂ molecules, hcp Zn, graphite, trigonal Se and O₂ molecules.", "Another structure of this formula, in space group P-1 too but with its atoms arranged differently, lies 16 meV per atom above the crystal.", "No moments survive from a start with parallel spins.", "The band gap is direct, at the zone-boundary point k = (0.5, −0.5, 0). Here k is in the reciprocal axes of the conventional cell."]}, "run_times": {"relaxation_and_ground_state": ["The learned potential PET-MAD, first guess at the structure, which DFT may not use (44 atoms): 31 s on 4 vCPUs (AMD EPYC).", "r²SCAN+rVV10 single point, 2 runs (44 atoms, 3×3×3 k-mesh, spin-polarised): 18 to 26 s each on 16 vCPUs.", "r²SCAN+rVV10 relaxation, 5 runs (44 atoms): from 24 s (100 k-points, 2 steps) to 55 s (3×3×3 k-mesh, 16 steps) on 16 vCPUs (AMD EPYC), summing to 3.3 min.", "r²SCAN+rVV10 single point with band energies, 3 runs (44 atoms, 3×3×3 k-mesh): from 17 s (bands at 45 k-points) to 36 s (bands at 126 k-points) on 16 vCPUs (AMD EPYC), summing to 72 s.", "Together these used 85 vCPU-minutes."]}}